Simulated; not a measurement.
{"material": "amorphous Sn₆₅Hf₂₁Ge₁₄ oxide", "family": "amorphous oxide semiconductors", "design": {"base": "Sn", "second": "Hf", "second_percent": 21, "third": "Ge", "third_percent": 14, "fourth": null, "fourth_percent": 0}, "nominal_atomic_percent": {"Ge": 4.67, "Hf": 7.0, "O": 66.67, "Sn": 21.67}, "method": "The learned potential PET-MAD-S 1.6 cooled 6 melts of about 100 atoms (starting temperature 3300 to 3900 K) at 73 to 87 K/ps, with its pressure corrected to DFT's, to 45% of their starting temperature, and then to 300 K in a few ps. r²SCAN+rVV10 then relaxed each glass's atoms and volume at 0 K. Springs kept the hot anions from pairing. So fast a quench leaves more disorder than a real glass has, and the composition may really crystallise or unmix. VASP then calculated the cells in r²SCAN+rVV10 at one k-point, without spin. A cell counts as relaxed if no force is over 0.15 eV/Å. A learned potential proposes how the ions follow a strain or a field, and directions in which it slides are pinned. That can leave one cell's modulus a fifth too high. The moduli are Voigt's averages, an upper bound. Neighbours are counted within 1.32 times the cation's usual distance to its three nearest anions, and their means are over the cations. The mean bond length averages each kind of bond's median. The formation energy is from the elements' crystals and molecules, whose runs had their own cutoff and k-meshes, with no correction. The electrons' responses are plain r²SCAN's. The spectrum is of independent electrons on a finer mesh, with the empty bands raised by HSE06's shift. Tauc's line is fitted where α is 30,000 to 200,000 per cm, and no gap is given where it ends well below the cells' lowest transitions. The index is at 633 nm, from ε∞ in a finite field, with that spectrum's dispersion.", "check_against_measurements": {"summary": "Against measurements on dense films and bulk glasses of oxides and oxynitrides, this method's mean error, and its root-mean-square error in a change, were: density 1% low and 5% (45 cases); Young's modulus 18% low and 21% (29 cases); index 1% high and 3% (34 cases); dielectric constant κ 3% low and 37% (76 cases); Tauc gap 13% low and 23% (31 cases, and 1 with no value). Over amorphous materials of all sorts, they were 1% high and 2% for 50 bond lengths, and 1% high and 13% for 53 coordination numbers. No formation energy or thermal conductivity was compared.", "properties": {"density": {"bar": "met", "least_change_taken_as_resolved": "12%"}, "Young's modulus": {"bar": "missed, with an error in a change of 21% (23% among films), against a bar of 11% and 64% for predicting no change", "least_change_taken_as_resolved": "26%"}, "refractive index": {"bar": "missed, with an error in a change of 4.1% among films, against a bar of 3.5% and 19% for predicting no change", "least_change_taken_as_resolved": "7%"}, "dielectric constant κ": {"bar": "missed, with an error in a change of 37% (45% among films), against a bar of 15% and 90% for predicting no change", "least_change_taken_as_resolved": "57%"}, "mean bond length": {"bar": "missed, with an error in a change of 2.7% among films, against a bar of 2% and 22% for predicting no change", "least_change_taken_as_resolved": "4%"}, "mean coordination number": {"bar": "missed, with an error in a change of 13% (15% among films), against a bar of 10% and 69% for predicting no change", "least_change_taken_as_resolved": "17%"}}}, "density_g_per_cm3": {"mean": 6.87, "standard_error": 0.085, "cells": 6}, "youngs_modulus_gpa": {"mean": 124.152, "standard_error": 6.827, "cells": 6}, "refractive_index": {"mean": 2.02, "standard_error": 0.015, "cells": 4}, "static_dielectric_constant": {"mean": 14.828, "standard_error": 0.968, "cells": 4}, "tauc_gap_ev": {"mean": 2.999, "standard_error": 0.063, "cells": 4}, "mean_coordination": {"mean": 5.831, "standard_error": 0.067, "cells": 6}, "mean_bond_length_angstrom": {"mean": 2.05, "standard_error": 0.003, "cells": 6}, "formation_energy_ev_per_atom": {"mean": -2.134, "standard_error": 0.007, "cells": 6}, "reuss_lower_bound_on_youngs_modulus_gpa": 106.471, "neighbours": {"Ge": {"O": {"number": 4.536, "median_distance_angstrom": 1.797}}, "Hf": {"O": {"number": 6.429, "median_distance_angstrom": 2.122}}, "O": {"Ge": {"number": 0.316, "median_distance_angstrom": 1.797}, "Hf": {"number": 0.672, "median_distance_angstrom": 2.122}, "Sn": {"number": 1.928, "median_distance_angstrom": 2.066}}, "Sn": {"O": {"number": 5.916, "median_distance_angstrom": 2.066}}}, "spectrum": {"note": "Near and below the gap it includes the defect states that so fast a quench leaves.", "photon_energy_ev": [2.0, 2.5, 3.0, 3.5, 4.0, 4.5, 5.0, 5.5, 6.0], "epsilon_2": [0.0, 0.0, 0.019, 0.134, 0.421, 0.706, 0.991, 1.338, 1.672]}, "notes_on_the_results": {"remarks": ["HSE06's highest filled and lowest empty levels at Γ, which may be a defect's, lie 2.93, 2.90, 2.75, 3.05 eV apart in the cells. It puts the six levels on each side of the gap 1.13 eV further apart, on average, than r²SCAN does.", "Tauc's line is fitted to the cells' mean r²SCAN spectrum of independent electrons, raised by that much, where α is 30,000 to 200,000 cm⁻¹. α first reaches 10,000 cm⁻¹ at 3.50 eV and 100,000 cm⁻¹ at 4.85 eV.", "The cells' own indices are 2.020, 1.980, 2.053, 2.028, and those cells' mean density is 6.791 g/cm³."]}, "run_times": ["melt and quench on the learned potential PET-MAD-S 1.6 (with VASP's single points, to correct its pressure), 6 runs (99 to 102 atoms): 3,122 to 4,733 s each on 16 vCPUs (AMD EPYC).", "r²SCAN+rVV10 relaxation in VASP, 6 runs (99 to 102 atoms): 658 to 5,388 s each on 16 vCPUs (AMD EPYC, Intel Xeon).", "r²SCAN response to a field in VASP, 4 runs (99 to 102 atoms): 1,119 to 2,655 s each on 16 vCPUs (AMD EPYC, Intel Xeon).", "r²SCAN+rVV10 force constants in VASP, 4 runs (99 to 102 atoms): 1,283 to 1,520 s each on 16 vCPUs (AMD EPYC, Intel Xeon).", "r²SCAN+rVV10 elastic constants in VASP, 6 runs (99 to 102 atoms): 2,081 to 3,079 s each on 16 vCPUs (AMD EPYC, Intel Xeon).", "HSE06 levels in VASP, 4 runs (99 to 102 atoms): 302 to 406 s each on 16 vCPUs (AMD EPYC).", "r²SCAN optical spectrum in VASP, 4 runs (99 to 102 atoms): 1,898 to 2,774 s each on 16 vCPUs (AMD EPYC, Intel Xeon)."]}